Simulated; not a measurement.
{"formula": "CdMnInBr5", "space_group": "C2/c", "property": "electric field gradients and quadrupole couplings", "method": {"name": "r²SCAN+U+rVV10 (U = 1.7 eV on Mn)", "program": "dft", "known_error": "In our tests on 74 crystals, none a known magnet or with a U, 83 quadrupole couplings lay typically 10% from the measured ones, but small ones can be far off, and in four salts with nearly degenerate d orbitals Fe's Mössbauer splittings were mostly 1.6 to 3 times too large."}, "notes": ["The gradients are for atoms at rest. Vzz is the tensor's principal value of largest size. A coupling is the size of eQVzz/h, for the isotope's tabulated quadrupole moment Q (Stone, IAEA, INDC(NDS)-0833, 2021). A site's number counts its element's sites in the structure's order.", "Spin–orbit coupling is left out, which can move the gradients at and beside In. In our tests it moved some heavy elements' by next to nothing, and Bi's in Bi₂Se₃ by over half.", "The gradients are those of the magnetic state, whose order, uneven filling of the orbitals or slight distortion can give a site a gradient or an asymmetry that the structure's symmetry forbids. Where it makes a site's atoms differ, the largest is given. An NQR line leaves out the hyperfine field of that order, which would split it.", "The remaining notes are on the crystal's structure and ground state.", "In our tests on five chlorides and bromides, the gap in r²SCAN with a U was up to 1.5 eV too narrow.", "r²SCAN+U+rVV10 can choose the wrong magnetic order, or give one to a crystal that really has none."], "caution": "Some of these results are doubtful; see the notes after them.", "values": {"sites": {"Cd": {"Vzz_1e21_V_per_m2": -6.57, "asymmetry": 0.25}, "Mn": {"Vzz_1e21_V_per_m2": -1.68, "asymmetry": 0.52, "isotope": "55Mn", "quadrupole_coupling_size_MHz": 13.4, "highest_NQR_line_MHz": 3.84}, "In": {"Vzz_1e21_V_per_m2": 5.35, "asymmetry": 0.15, "isotope": "115In", "quadrupole_coupling_size_MHz": 99.8, "highest_NQR_line_MHz": 16.6}, "Br1": {"Vzz_1e21_V_per_m2": -22.9, "asymmetry": 0.95, "Vzz_axis": "at 87° to its shortest bond (to Cd)", "isotope": "79Br", "quadrupole_coupling_size_MHz": 171, "highest_NQR_line_MHz": 97.6}, "Br2": {"Vzz_1e21_V_per_m2": 14.4, "asymmetry": 0.74, "Vzz_axis": "at 27° to its shortest bond (to Mn)", "isotope": "79Br", "quadrupole_coupling_size_MHz": 107, "highest_NQR_line_MHz": 58.3}, "Br3": {"Vzz_1e21_V_per_m2": 16.1, "asymmetry": 0.43, "Vzz_axis": "at 22° to its shortest bond (to Mn)", "isotope": "79Br", "quadrupole_coupling_size_MHz": 120, "highest_NQR_line_MHz": 61.8}}}, "structure": {"cell": {"a": 9.104, "b": 12.282, "c": 9.739, "beta": 111.13}, "sites": [["Cd", "4a", 0, 0, 0], ["Mn", "4e", 0, 0.3198, 0.25], ["In", "4e", 0, 0.6509, 0.25], ["Br", "4e", 0, 0.9112, 0.25], ["Br", "8f", 0.1278, 0.2039, 0.1134], ["Br", "8f", 0.1871, 0.4307, 0.458]], "relaxed_in": "r²SCAN+U+rVV10 (U = 1.7 eV on Mn)", "starting_structure": "a calculated one from the Alexandria database"}, "ground_state": {"method": "r²SCAN+U+rVV10", "program": "dft", "energy_above_hull_meV_per_atom": 72, "magnetic_order": "antiferromagnetic"}, "notes_on_the_results": {"notes": ["By Löwdin's projections, Br1's p orbital along the axis of Vzz holds 1.97 electrons, and the two across it 1.80 each on average; Br2's p orbital along the axis of Vzz holds 1.80 electrons, and the two across it 1.88 each on average; Br3's p orbital along the axis of Vzz holds 1.80 electrons, and the two across it 1.89 each on average. These counts move charge from anions to cations, so they compare only between sites with like neighbours, and to about 0.03 electron. In our tests an imbalance of under 0.2 electron followed the gradient poorly.", "Where the asymmetry is near 1, Vzz's sign and axis say little."]}, "run_times": {"this_property": ["r²SCAN+U+rVV10 single point with electric field gradients (32 atoms, 48 k-points, spin-polarised): 3.0 min on 16 vCPUs (Intel Xeon).", "r²SCAN+U+rVV10 single point (32 atoms, 48 k-points, spin-polarised): 3.6 min on 16 vCPUs (Intel Xeon).", "Together these used 1.8 vCPU-hours."]}}